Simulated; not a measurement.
{"formula": "C9H3DyO6", "space_group": "P4_322", "property": "band gap", "method": {"name": "HSE06, without phonons or spin–orbit coupling", "program": "our DFT code", "known_error": "In our tests on crystals other than halides to which it gave 4 to 6 eV, HSE06 missed 14 measured band gaps by 0.4 eV on average, nearly always too narrow, and 28 edges of absorption by as much, either way."}, "notes": ["Real 4f levels can lie within the gap, and absorb light below it.", "The remaining notes are on the crystal's structure and ground state.", "Dy is calculated as trivalent, with its 4f electrons held in the core, so their moment and levels are left out. Its PAW file is pslibrary's, regenerated with an added f projector that was set by agreement with VASP."], "structure": {"cell": {"a": 10.287, "c": 13.755}, "sites": [["Dy", "4c", 0.1214, 0.1214, 0.625], ["H", "4a", 0, 0.1127, 0], ["H", "8d", 0.0715, 0.4733, 0.8536], ["C", "4a", 0, 0.2177, 0], ["C", "4a", 0, 0.4872, 0], ["C", "4a", 0, 0.6323, 0], ["C", "8d", 0.0381, 0.2847, 0.917], ["C", "8d", 0.0402, 0.4201, 0.9174], ["C", "8d", 0.0728, 0.2105, 0.8282], ["O", "8d", 0.0826, 0.2688, 0.7482], ["O", "8d", 0.0864, 0.3117, 0.5494], ["O", "8d", 0.0883, 0.0888, 0.4155]], "relaxed_in": "r²SCAN+rVV10", "starting_structure": "a measured one from the Crystallography Open Database"}, "values": {"band_gap_eV": 4.93, "gap_type": "direct", "valence_top_at": "Γ", "conduction_bottom_at": "Γ", "least_direct_gap_eV": 4.93}, "ground_state": {"method": "r²SCAN+rVV10", "program": "our DFT code", "energy_above_hull_meV_per_atom": 190, "band_gap_eV": 3.97, "magnetic_order_without_4f_moments": "none"}, "run_times": {"this_property": ["Our DFT code, HSE06 single point with band energies (76 atoms, 4 k-points, bands at 5 k-points): 15 min on 32 vCPUs (AMD EPYC)."]}}